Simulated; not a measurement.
{"formula": "BaSe3", "space_group": "P-42_1m", "property": "infrared spectrum", "method": {"name": "r²SCAN+rVV10, from the harmonic vibrations at Γ and the Born charges, with the response to a field in r²SCAN", "program": "dft", "known_error": "In our tests of r²SCAN on 200 measured infrared and Raman lines of 41 crystals, half of the frequencies were within 1.6% and nine in ten within 7%, soft ones worst, but no intensity was compared with a measurement."}, "notes": ["By symmetry, the optical modes are 3A1 + 2B1, seen in Raman spectra alone; 3B2 + 6E, seen in both Raman and infrared spectra; and A2, seen in neither.", "Only a few kinds of bond are examined in naming a mode's motion, so it may also stretch others.", "The lines are at their harmonic, transverse frequencies. Stability away from Γ wasn't calculated. Intensities are areas, averaged over directions and for a mole of the formula as it's written. A relative one has the largest as 100, and is null where symmetry forbids the line. Brackets give the direction of the field that is absorbed. Only the main shares of the kinetic energy are given.", "The remaining notes are on the crystal's structure and ground state.", "The gap in r²SCAN+rVV10 is typically 20 to 30% too narrow, by our tests."], "caution": "Some of these results are doubtful; see the notes after them.", "structure": {"cell": {"a": 7.297, "c": 4.233}, "sites": [["Ba", "2a", 0, 0, 0], ["Se", "2c", 0, 0.5, 0.1713], ["Se", "4e", 0.1917, 0.6917, 0.4848]], "relaxed_in": "r²SCAN+rVV10", "starting_structure": "a measured one from the Crystallography Open Database"}, "values": {"infrared_active_lines": 9, "strongest_line_cm-1": 131, "its_intensity_km_per_mol": 86.8, "total_intensity_km_per_mol": 449, "highest_polar_longitudinal_frequency_cm-1": 255, "lines": [{"frequency_cm-1": 63, "symmetry": "A1", "relative_intensity": null, "raman_active": true, "kinetic_energy": "Se 100%", "motion": "shifts Se₃ groups"}, {"frequency_cm-1": 63, "symmetry": "E (⊥ c)", "relative_intensity": 22, "raman_active": true, "kinetic_energy": "Se 57%, Ba 43%", "motion": "shifts Se₃ groups"}, {"frequency_cm-1": 73, "symmetry": "B1", "relative_intensity": null, "raman_active": true, "kinetic_energy": "Ba 96%"}, {"frequency_cm-1": 80, "symmetry": "E (⊥ c)", "relative_intensity": 77, "raman_active": true, "kinetic_energy": "Ba 84%, Se 16%"}, {"frequency_cm-1": 90, "symmetry": "B2 (∥ c)", "relative_intensity": 54, "raman_active": true, "kinetic_energy": "Ba 56%, Se 44%"}, {"frequency_cm-1": 94, "symmetry": "E (⊥ c)", "relative_intensity": 41, "raman_active": true, "kinetic_energy": "Se 92%", "motion": "turns Se₃ groups"}, {"frequency_cm-1": 107, "symmetry": "E (⊥ c)", "relative_intensity": 55, "raman_active": true, "kinetic_energy": "Se 84%, Ba 16%"}, {"frequency_cm-1": 115, "symmetry": "A1", "relative_intensity": null, "raman_active": true, "kinetic_energy": "Se 100%", "motion": "bends Se₃ groups"}, {"frequency_cm-1": 116, "symmetry": "B1", "relative_intensity": null, "raman_active": true, "kinetic_energy": "Se 96%", "motion": "turns Se₃ groups"}, {"frequency_cm-1": 123, "symmetry": "B2 (∥ c)", "relative_intensity": 86, "raman_active": true, "kinetic_energy": "Se 93%", "motion": "bends Se₃ groups"}, {"frequency_cm-1": 131, "symmetry": "E (⊥ c)", "relative_intensity": 100, "raman_active": true, "kinetic_energy": "Se 88%", "motion": "turns Se₃ groups"}, {"frequency_cm-1": 131, "symmetry": "A2", "relative_intensity": null, "raman_active": false, "kinetic_energy": "Se 100%", "motion": "turns Se₃ groups"}, {"frequency_cm-1": 239, "symmetry": "A1", "relative_intensity": null, "raman_active": true, "kinetic_energy": "Se 100%", "motion": "stretches Se–Se symmetrically"}, {"frequency_cm-1": 240, "symmetry": "B2 (∥ c)", "relative_intensity": 59, "raman_active": true, "kinetic_energy": "Se 100%", "motion": "stretches Se–Se symmetrically"}, {"frequency_cm-1": 253, "symmetry": "E (⊥ c)", "relative_intensity": 23, "raman_active": true, "kinetic_energy": "Se 100%", "motion": "stretches Se–Se antisymmetrically"}]}, "ground_state": {"method": "r²SCAN+rVV10", "program": "dft", "energy_above_hull_meV_per_atom": 0, "magnetic_order": "none"}, "notes_on_the_results": {"notes": ["The second strongest line, at 123 cm⁻¹, is 86% as strong as the strongest, so a small error could make them change places.", "The Born charges, as means over directions and each element's atoms, are 3.03 for Ba and −1.01 for Se. A line's dipole needn't follow from the mean Born charges, since their principal values run from −2.00 to 1.07 for Se.", "The remaining notes are on the crystal's structure and ground state.", "Learned potentials relaxed some other structures of this formula and put them higher, and DFT didn't calculate them, so one may still be lower."]}, "run_times": {"this_property": ["r²SCAN+rVV10 finite-difference Γ-point phonons with their ground state (8 atoms, 90 k-points): 48 s on 16 vCPUs (AMD EPYC).", "r²SCAN DFPT permittivity and Born charges with their ground state (8 atoms, 90 k-points, further k-points of its own for the field's response): 27 s on 16 vCPUs (AMD EPYC).", "Together these used 20 vCPU-minutes."]}}